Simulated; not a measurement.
{"series": "A molecule breaks one of a surface atom's bonds (the etchant: HCl; the proton's relay: none; the surface: amorphous Si₂N₂O with 1.7 NH₂, 3.4 OH and 3.4 NH per nm²; the site: 2; the atom's end groups: F; the atom's bonds to the solid: 3; the kind of bond: one to the solid)", "what_changes": "the bond", "about": "These values are gathered from the members' own records, and the series may have further members that aren't given here. A pair of members is compared in the methods that have both. The methods disagree on it if two put it in opposite orders, each by more than any stated margin, and it's otherwise too close to tell if one is within that margin. Signs are counted likewise. A percentage is null where the mean size is within the margin. Agreement between methods doesn't show that they're right.", "quantities": [{"quantity": "the adsorption energy, in eV", "methods_and_checks": ["Plane-wave PAW DFT on slabs in VASP 6.6.1, with no zero-point terms. A learned potential proposed the structures, r²SCAN+rVV10 converged them, and any other method is a single point on those. Where 17 saddles from the same search were set against experiments, mostly for small molecules on silicon and metals, r²SCAN+rVV10's energy from the gas was off by 0.38 eV on average (70% of their mean size), and too low in 16. Against seven measured activation energies of eliminations from silanes, halodisilanes and germanes in the gas, r²SCAN+rVV10 with zero-point terms was off by 0.18 eV on average (8%), and missed our mark on the changes between like reactions (0.28 eV off, or about 100% of their mean size). On those molecules ωB97M-V (7%) and CCSD(T) (5%) met our marks. The highest step of one atom's removal didn't predict the measured activation energies of eight whole etches of Si and SiO₂, and missed our mark. Three of those, all by halogens or their atoms, had a stage for which no path to a stable product was found, and the other five were off by 0.8 eV on average (about 80%). These checks, and any counts of repeated searches, are from calculations in our DFT code, another code. The quickest 26 of 28 steps that were searched afresh in both codes had the same sort of outcome, though in one a search found only a part of the path. Their r²SCAN+rVV10 barriers and other energies differed by a mean 0.018 eV (under 2%), and by at most 0.05 eV but for two reaction energies (0.13 and 0.28 eV), whose searches probably found different products. The other 2 weren't compared. RPBE has no dispersion term, so can put a state that dispersion binds, as it does a large adsorbed molecule, far too high. The methods' agreement is therefore also counted without it."], "members": [{"member": "to *N (a back bond)", "note": "Its own record lists a doubt. The bond may stay as a dative one, so this is an addition across it. In its adsorbed complex a proton is shared or has passed to a base.", "r²SCAN+rVV10": -0.72, "HSE06-D3(BJ)": -0.72, "rev-vdW-DF2": -0.7, "RPBE": -0.32}, {"member": "to *O (a back bond)", "note": "Its own record lists a doubt. In its adsorbed complex a proton is shared or has passed to a base.", "r²SCAN+rVV10": -0.72, "HSE06-D3(BJ)": -0.72, "rev-vdW-DF2": -0.7, "RPBE": -0.32}], "agreement": {"margin": 0.03, "all methods but RPBE": {"on_each_member's_sign": {"agree": 2, "disagree": 0}, "on_each_pair's_order": {"agree": 0, "disagree": 0, "too_close_to_tell": 1}}, "all methods": {"on_each_member's_sign": {"agree": 2, "disagree": 0}, "on_each_pair's_order": {"agree": 0, "disagree": 0, "too_close_to_tell": 1}}, "HSE06-D3(BJ) against r²SCAN+rVV10": {"on_each_member's_sign": {"agree": 2, "disagree": 0}, "on_each_pair's_order": {"agree": 0, "disagree": 0, "too_close_to_tell": 1}, "mean_difference": 0.0, "mean_absolute_difference_as_percent_of_the_mean_size": 0.0, "mean_absolute_difference_in_changes_between_members_as_percent_of_their_mean_size": null}, "rev-vdW-DF2 against r²SCAN+rVV10": {"on_each_member's_sign": {"agree": 2, "disagree": 0}, "on_each_pair's_order": {"agree": 0, "disagree": 0, "too_close_to_tell": 1}, "mean_difference": 0.02, "mean_absolute_difference_as_percent_of_the_mean_size": 2.8, "mean_absolute_difference_in_changes_between_members_as_percent_of_their_mean_size": null}, "RPBE against r²SCAN+rVV10": {"on_each_member's_sign": {"agree": 2, "disagree": 0}, "on_each_pair's_order": {"agree": 0, "disagree": 0, "too_close_to_tell": 1}, "mean_difference": 0.4, "mean_absolute_difference_as_percent_of_the_mean_size": 55.6, "mean_absolute_difference_in_changes_between_members_as_percent_of_their_mean_size": null}}}]}